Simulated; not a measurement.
{"formula": "Cs5AtCl4", "space_group": "I4/m", "property": "spin–orbit splittings at the band edges", "method": {"name": "r²SCAN with spin–orbit coupling", "program": "dft", "known_error": "In our tests on 11 semiconductors with no atom heavier than tellurium, r²SCAN's split-off energies were typically 5% under the measured ones (in Carrier and Wei, arXiv:cond-mat/0403409), while its gaps are usually too narrow, and its spin splittings have had only one test against measurement (Sakano et al., arXiv:1205.3005)."}, "notes": ["The bands, and so the gap, were made self-consistent with spin–orbit coupling, with no atom moved.", "The crystal has an inversion, which with time reversal keeps every level twofold, so no band's spins are split.", "Coordinates of k are in the reciprocal axes of the conventional cell.", "The remaining notes are on the crystal's structure and ground state.", "Nearly all the compounds of At from which the hull is built are copies of like elements' compounds, so a missing competing phase is likelier than usual.", "Spin–orbit coupling, left out unless a result names it, is strong in At. In our r²SCAN tests it raised four astatides' formation energies by 0.2 eV per At atom, lowered KAtF₄'s by as much, and narrowed the astatides' gaps by up to 0.9 eV.", "The gap in r²SCAN+rVV10 is typically 20 to 30% too narrow, by our tests.", "With spin–orbit coupling a gap in r²SCAN+rVV10 is usually too narrow, so it needn't be nearer the real one than the gap without."], "values": {"r²SCAN_gap_without_the_coupling_eV": 4.25, "r²SCAN_gap_with_the_coupling_eV": 3.65, "valence_top_at": "zone-boundary point k = (1, 0, 0)", "conduction_bottom_at": "Γ", "valence_spin_splitting_meV": 0, "valence_spin_splitting_coefficient_α_eV_Å": 0, "conduction_spin_splitting_meV": 0, "conduction_spin_splitting_coefficient_α_eV_Å": 0}, "structure": {"cell": {"a": 11.214, "c": 7.201}, "sites": [["Cs", "2a", 0, 0, 0], ["Cs", "8h", 0.1787, 0.3899, 0], ["At", "2b", 0, 0, 0.5], ["Cl", "8h", 0.1097, 0.6988, 0]], "relaxed_in": "r²SCAN+rVV10", "starting_structure": "a guess, made by putting other elements into another crystal's structure, with its cell estimated from like compounds, by learned potentials and a fit to DFT's volumes"}, "ground_state": {"method": "r²SCAN+rVV10", "program": "dft", "energy_above_hull_meV_per_atom": 67, "magnetic_order": "none"}, "notes_on_the_results": {"notes": ["Without the coupling, the valence edge at the zone-boundary point k = (1, 0, 0) has three levels within 350 meV. With it, the second pair of levels there lies 261 meV lower than the first, and the third 1.73 eV lower. The closest fit to one threefold level has a split-off energy of 1.58 eV. That doesn't count as a value, since levels so far apart may be unrelated, and fit by chance.", "Without the coupling, the conduction edge isn't a threefold level that lies clear of the other bands, so it gets no split-off energy."]}, "run_times": {"this_property": ["r²SCAN single point, 2 runs (10 atoms): 10 s (24 k-points) and 23 s (96 k-points) on 4 vCPUs (Intel Xeon).", "r²SCAN single point with band energies, 2 runs (10 atoms, 24 k-points): 14 s (bands at 6 k-points) and 28 s (bands at 37 k-points) on 4 vCPUs (Intel Xeon).", "r²SCAN+SOC single point with band energies (10 atoms, 24 k-points, with a search for the band edges over many further k-points): 2.1 min on 16 vCPUs (AMD EPYC).", "Together these used 38 vCPU-minutes."]}}